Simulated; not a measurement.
{"formula": "Sr2AgGaN", "space_group": "P2_1/m", "property": "electric field gradients and quadrupole couplings", "method": {"name": "r²SCAN", "program": "dft", "known_error": "In our tests on 74 crystals, 83 quadrupole couplings of various elements lay typically 10% from the measured ones, and within 25% four times in five, though small ones can be far off."}, "notes": ["The gradients are for atoms at rest. Vzz is the tensor's principal value of largest size. A coupling is the size of eQVzz/h, for the isotope's tabulated quadrupole moment Q (Stone, IAEA, INDC(NDS)-0833, 2021). A site's number counts its element's sites in the structure's order."], "caution": "Some of these results are doubtful; see the notes after them.", "structure": {"cell": {"a": 7.482, "b": 4.029, "c": 8.655, "beta": 111.82}, "sites": [["Sr", "2e", 0.1781, 0.25, 0.3858], ["Sr", "2e", 0.1918, 0.25, 0.9664], ["Ag", "2e", 0.6706, 0.25, 0.2856], ["Ga", "2e", 0.5544, 0.25, 0.722], ["N", "2e", 0.8243, 0.25, 0.8288]], "relaxed_in": "r²SCAN", "starting_structure": "a calculated one from the Alexandria database"}, "values": {"sites": {"Sr1": {"Vzz_1e21_V_per_m2": 2.84, "asymmetry": 0.56, "isotope": "87Sr", "quadrupole_coupling_size_MHz": 21.0, "highest_NQR_line_MHz": 3.41}, "Sr2": {"Vzz_1e21_V_per_m2": -1.61, "asymmetry": 0.04, "isotope": "87Sr", "quadrupole_coupling_size_MHz": 11.9, "highest_NQR_line_MHz": 1.98}, "Ag": {"Vzz_1e21_V_per_m2": 11.0, "asymmetry": 0.3}, "Ga": {"Vzz_1e21_V_per_m2": -18.2, "asymmetry": 0.3, "Vzz_axis": "towards a neighbouring N", "isotope": "69Ga", "quadrupole_coupling_size_MHz": 75.2, "highest_NQR_line_MHz": 38.2}, "N": {"Vzz_1e21_V_per_m2": 0.88, "asymmetry": 0.31, "isotope": "14N", "quadrupole_coupling_size_MHz": 0.434, "highest_NQR_line_MHz": 0.359}}}, "ground_state": {"method": "r²SCAN", "program": "dft", "energy_above_hull_meV_per_atom": 79, "magnetic_order": "none"}, "notes_on_the_results": {"notes": ["By Löwdin's projections, Ga's p orbital along the axis of Vzz holds 0.73 electrons, and the two across it 0.65 each on average. These counts move charge from anions to cations, so they compare only between sites with like neighbours, and to about 0.03 electron. In our tests an imbalance of under 0.2 electron followed the gradient poorly.", "At Sr1, Sr2, Ag and N, a coarser mesh of k-points may change the gradient by up to a quarter, or by 0.04 × 10²¹ V/m² where it is small."]}, "run_times": {"this_property": ["r²SCAN single point with electric field gradients, 2 runs (10 atoms): 22 s (792 k-points) and 33 s (1,584 k-points) on 16 vCPUs (AMD EPYC).", "r²SCAN single point (10 atoms, 360 k-points): 15 s on 16 vCPUs (AMD EPYC).", "Together these used 19 vCPU-minutes."]}}